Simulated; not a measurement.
{"series": "Capture at the levels of Au_Sn in rutile SnO₂", "what_changes": "the charge", "about": "These values are gathered from the members' own records, and the series may have further members that aren't given here. A pair of members is compared in the methods that have both. The methods disagree on it if two put it in opposite orders, each by more than any stated margin, and it's otherwise too close to tell if one is within that margin. Signs are counted likewise. A percentage is null where the mean size is within the margin. Agreement between methods doesn't show that they're right.", "quantities": [{"quantity": "the level above the valence band, in eV", "methods_and_checks": ["DFT, in supercells of 120 to 224 sites, with the screened hybrid HSE06, r²SCAN with 1/ε∞ of exact exchange (DD-r²SCAN), the middle-range hybrid HISS and plain r²SCAN. Each has its own band edges and its own curves, along the line between the two charges' minima. A small v is a vacancy. HSE06's levels passed their lab check, missing 55 measured ones, mostly in Si, Ge and GaN, by 0.13 eV on average (10% of the gap), while HISS's and r²SCAN's failed it. HSE06's differences within a host missed by 0.14 eV, nearly their own mean size, its only three in oxides were about 0.4 eV too shallow, and no gate oxide or silicon nitride was checked."], "members": [{"member": "(+1/0)", "note": "Its own record has further notes.", "HSE06": 1.88, "DD-r²SCAN": 2.29, "HISS": 2.34, "r²SCAN": 1.16}, {"member": "(0/-1)", "note": "Its own record has further notes. It's outside the gap in r²SCAN.", "HSE06": 2.53, "DD-r²SCAN": 2.89, "HISS": 2.97, "r²SCAN": 1.83}], "agreement": {"margin": 0.03, "all methods": {"on_each_member's_sign": {"agree": 2, "disagree": 0}, "on_each_pair's_order": {"disagree": 0}}, "DD-r²SCAN against HSE06": {"on_each_member's_sign": {"agree": 2, "disagree": 0}, "on_each_pair's_order": {"disagree": 0}, "mean_difference": 0.385, "mean_absolute_difference_as_percent_of_the_mean_size": 17.5, "mean_absolute_difference_in_changes_between_members_as_percent_of_their_mean_size": 7.7}, "HISS against HSE06": {"on_each_member's_sign": {"agree": 2, "disagree": 0}, "on_each_pair's_order": {"disagree": 0}, "mean_difference": 0.45, "mean_absolute_difference_as_percent_of_the_mean_size": 20.4, "mean_absolute_difference_in_changes_between_members_as_percent_of_their_mean_size": 3.1}, "r²SCAN against HSE06": {"on_each_member's_sign": {"agree": 2, "disagree": 0}, "on_each_pair's_order": {"disagree": 0}, "mean_difference": -0.71, "mean_absolute_difference_as_percent_of_the_mean_size": 32.2, "mean_absolute_difference_in_changes_between_members_as_percent_of_their_mean_size": 3.1}}}, {"quantity": "the mean of the two charges' relaxation energies, in eV", "methods_and_checks": ["DFT, in supercells of 120 to 224 sites, with the screened hybrid HSE06, r²SCAN with 1/ε∞ of exact exchange (DD-r²SCAN), the middle-range hybrid HISS and plain r²SCAN. Each has its own band edges and its own curves, along the line between the two charges' minima. A small v is a vacancy. These missed their lab check: 20 in HSE06, mostly in GaN, were too large by 0.17 eV on average (53% of their mean), as an offset and not a factor, though changes within a host were good to 28%."], "members": [{"member": "(+1/0)", "note": "Its own record has further notes.", "HSE06": 1.15, "DD-r²SCAN": 1.22, "HISS": 1.3, "r²SCAN": 0.99}, {"member": "(0/-1)", "note": "Its own record has further notes. r²SCAN's rests on an extended curve.", "DD-r²SCAN": 1.13, "HISS": 1.22, "r²SCAN": 0.89}]}, {"quantity": "the classical barrier to capturing an electron, in eV, where the level is in the gap and the curves give one under 2.5", "methods_and_checks": ["DFT, in supercells of 120 to 224 sites, with the screened hybrid HSE06, r²SCAN with 1/ε∞ of exact exchange (DD-r²SCAN), the middle-range hybrid HISS and plain r²SCAN. Each has its own band edges and its own curves, along the line between the two charges' minima. A small v is a vacancy. These missed their lab check: half of 16 in HSE06 were 0.12 to 2.3 eV where the measured activation energy is under 0.09, so a high one doesn't show that the real capture is slow."], "members": [{"member": "(+1/0)", "note": "Its own record has further notes. HSE06's, DD-r²SCAN's, HISS's and r²SCAN's rest on an extended curve.", "HSE06": 0.01, "DD-r²SCAN": 0.04, "HISS": 0.03, "r²SCAN": 0.04}, {"member": "(0/-1)", "note": "Its own record has further notes.", "DD-r²SCAN": 0.0, "HISS": 0.01}]}, {"quantity": "the classical barrier to capturing a hole, in eV, where the level is in the gap and the curves give one under 2.5", "methods_and_checks": ["DFT, in supercells of 120 to 224 sites, with the screened hybrid HSE06, r²SCAN with 1/ε∞ of exact exchange (DD-r²SCAN), the middle-range hybrid HISS and plain r²SCAN. Each has its own band edges and its own curves, along the line between the two charges' minima. A small v is a vacancy. These missed their lab check: half of 16 in HSE06 were 0.12 to 2.3 eV where the measured activation energy is under 0.09, so a high one doesn't show that the real capture is slow."], "members": [{"member": "(+1/0)", "note": "Its own record has further notes.", "r²SCAN": 0.01}, {"member": "(0/-1)", "note": "Its own record has further notes. HSE06's, DD-r²SCAN's and HISS's rest on an extended curve."}]}]}